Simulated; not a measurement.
{"formula": "CuHg2GaS4", "space_group": "I-4", "property": "quasiparticle band gap", "method": {"name": "G₀W₀ from HSE06 with the DFT code's correction for the incomplete basis, without phonons or spin–orbit coupling, but for the values that name the coupling", "program": "The DFT code, with the basis correction from", "known_error": "In our tests on 40 compounds of Cu, G₀W₀ from HSE06 with the basis correction and the self-energy's diagonal alone missed 27 measured band gaps by 0.2 eV on average (by 5% in the median) and by 0.9 at worst, and was too wide in 20 and too narrow in 7. It lay from 0.15 eV above to 0.96 eV above the 13 measured optical gaps, which excitons can lower, and differed from them by 14% in the median. Spin–orbit coupling was included in 1 of those tests."}, "notes": ["For the gap with spin–orbit coupling, each band edge is moved as the coupling moves it in r²SCAN."], "values": {"band_gap_eV": 1.2, "gap_type": "direct", "valence_top_at": "Γ", "conduction_bottom_at": "Γ", "least_direct_gap_eV": 1.2, "numerical_error_eV": 0.25, "quasiparticle_weight_at_valence_top": 0.74, "quasiparticle_weight_at_conduction_bottom": 0.79, "gap_between_the_same_states_in_HSE06_eV": 0.98, "gap_between_the_same_states_with_bare_exchange_eV": 7.7, "band_gap_with_spin_orbit_eV": 1.17, "least_direct_gap_with_spin_orbit_eV": 1.17}, "structure": {"cell": {"a": 5.661, "c": 10.972}, "sites": [["Cu", "2a", 0, 0, 0], ["Hg", "2b", 0, 0, 0.5], ["Hg", "2c", 0, 0.5, 0.25], ["Ga", "2d", 0, 0.5, 0.75], ["S", "8g", 0.2075, 0.2506, 0.8758]], "relaxed_in": "r²SCAN", "starting_structure": "a calculated one from the Alexandria database"}, "ground_state": {"method": "r²SCAN", "program": "dft", "energy_above_hull_meV_per_atom": 17, "band_gap_eV": 0.18, "band_gap_with_spin_orbit_eV": 0.14, "magnetic_order": "none"}, "notes_on_the_results": {"notes": ["On 75 k-points, with the screening and the empty bands cut off at 100 eV, G₀W₀'s gap is an unconverged 0.81 eV between the final edge states. Extrapolating the mesh, from 32 and 75 points, changes that by +0.04 eV. The DFT code's own correction for the incomplete basis, taken from two further runs on that finer mesh, one without it and one with it and with the program's own choice of bands and screening cutoff, changes it by +0.34 eV. The numerical error is about ±0.25 eV, mostly from the basis. The basis's share of that error isn't measured for this crystal, but is taken as 40% of the correction, and at least 0.25 eV.", "The compact d levels of Cu converge very slowly with the basis in GW, so where they form a band edge, the gap rests on the DFT code's correction for that basis, and may be off by a few tenths of an eV.", "With the coupling, r²SCAN's least direct gap is 0.15 eV. Its bands are taken not to be inverted, since the states on the gap's two sides don't exchange their weights on the elements.", "As is usual, this G₀W₀ takes only the self-energy's diagonal, and linearises the quasiparticle equation. The weights Z are from the runs without the basis correction.", "The DFT code gives the quasiparticle levels and their correction for the basis, and our own scripts extrapolate them in k-points and interpolate them onto a denser mesh of k-points."]}, "run_times": {"this_property": ["G₀W₀@HSE06 quasiparticle energies with their ground state (8 atoms, 32 k-points, 447 bands, 100 eV screening cutoff): 2.1 min on 4 vCPUs (AMD EPYC).", "G₀W₀@HSE06 quasiparticle energies with their ground state (8 atoms, 75 k-points, 447 bands, 100 eV screening cutoff): 56 s on 16 vCPUs (AMD EPYC).", "r²SCAN single point with band energies, 2 runs (8 atoms): 14 s (5×5×5 k-mesh, bands at 9 k-points) and 15 s (128 k-points, bands at 12 k-points) on 4 vCPUs (AMD EPYC).", "G₀W₀@HSE06 quasiparticle energies without the basis correction, with their ground state (8 atoms, 75 k-points, 447 bands, 100 eV screening cutoff): 3.9 min on 4 vCPUs (Intel Xeon).", "G₀W₀@HSE06 quasiparticle energies with the basis correction, with their ground state (8 atoms, 75 k-points, 280 bands, 100 eV screening cutoff): 3.3 min on 4 vCPUs (Intel Xeon).", "r²SCAN+SOC single point with band energies, 2 runs (8 atoms, 5×5×5 k-mesh): 15 s (bands at 9 k-points) and 18 s (with a search for the band edges over many further k-points) on 16 vCPUs (AMD EPYC).", "Together these used 63 vCPU-minutes."]}}